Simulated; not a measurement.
{"formula": "C14H4N2O8Pb2", "space_group": "C2/c", "property": "refractive index and optical absorption", "method": {"name": "r²SCAN+rVV10 by independent particles, moved to HSE06's gap, without excitons, local fields, phonons or spin–orbit coupling", "program": "dft", "known_error": "In our tests on 54 crystals with direct gaps over 1.2 eV, it missed the refractive index measured below the gap by 3% on average, while Abbe numbers were about a quarter too high, and absorption near the edge was often only half the measured."}, "notes": ["Local fields, which are strong in a molecule or a molecular ion, would lower the index most along its bonds, and can halve the birefringence, though they hardly changed a carbonate's. If p, d or f levels of Pb form a band edge, spin–orbit coupling mixes them, which can brighten a weak or forbidden transition, though not one that parity forbids.", "The onsets share the error of HSE06's gap. In our tests on 150 semiconductors to which it gave 1 to 4 eV, HSE06 missed the measured gap by 0.3 eV on average, and was up to about 1 eV too narrow in ionic ones.", "Coordinates of k are in the reciprocal axes of the conventional cell.", "The remaining notes are on the crystal's structure and ground state.", "The gap in r²SCAN+rVV10 is typically 20 to 30% too narrow, by our tests."], "values": {"refractive_index_at_long_wavelengths": 1.92, "electronic_permittivity": 3.68, "refractive_index_at_589_nm": 1.99, "refractive_index_at_589_nm_by_polarisation": {"at 20° from a": 1.79, "along b": 2.0, "at 35° from c": 2.15}, "birefringence_at_long_wavelengths": 0.315, "birefringence_at_589_nm": 0.357, "abbe_number": 18, "onset_of_direct_absorption_at_1_per_μm_eV": 3.47, "onset_above_band_gap_eV": 0.25, "onset_of_direct_absorption_at_10_per_μm_eV": 4.23, "direct_absorption_at_589_nm_per_μm": 0, "efficiency_of_an_ideal_solar_cell_0.5_μm_thick_by_direct_absorption_percent": 1.3}, "structure": {"cell": {"a": 19.3, "b": 5.425, "c": 13.92, "beta": 105.36}, "sites": [["Pb", "8f", 0.2076, 0.1028, 0.3662], ["C", "8f", 0.0276, 0.4542, 0.0439], ["C", "8f", 0.042, 0.4236, 0.6355], ["C", "8f", 0.0691, 0.2463, 0.0378], ["C", "8f", 0.0939, 0.4832, 0.2163], ["C", "8f", 0.1173, 0.3801, 0.814], ["C", "8f", 0.1196, 0.1652, 0.1225], ["C", "8f", 0.1683, 0.0487, 0.6191], ["O", "8f", 0.0933, 0.1658, 0.8161], ["O", "8f", 0.1621, 0.485, 0.8849], ["O", "8f", 0.1658, 0.1453, 0.537], ["O", "8f", 0.2108, 0.1163, 0.7013], ["N", "8f", 0.1303, 0.2785, 0.2101], ["H", "8f", 0.0148, 0.2564, 0.6469], ["H", "8f", 0.0654, 0.1488, 0.9688]], "relaxed_in": "r²SCAN+rVV10", "starting_structure": "a measured one from the Crystallography Open Database"}, "ground_state": {"method": "r²SCAN+rVV10", "program": "dft", "energy_above_hull_meV_per_atom": 177, "magnetic_order": "none"}, "notes_on_the_results": {"notes": ["Every transition is moved up by 0.94 eV, which makes the least direct gap 3.35 eV, as in HSE06. The band gap in HSE06 is 3.22 eV, and without phonons nothing is absorbed between the two.", "The transition across r²SCAN+rVV10's least direct gap, at the zone-boundary point k = (0.5, 0.5, 0), is weak: its Kane energy 2|p|²/m is 0.01 eV, as a mean over polarisations. The first transition at that point whose mean Kane energy is 1 eV or more lies 1.07 eV higher.", "The polarisations' onsets lie close together: their spread, from where one reaches 1 per μm to where all do, is 0.05 eV.", "Up to 10 eV, the mean ε₂, smoothed by 0.1 eV, has peaks of 0.30 at 3.6 eV, 3.8 at 4.8 eV, 4.0 at 5.8 eV and 4.6 at 7.2 eV."]}, "run_times": {"this_property": ["HSE06 single point with band energies (60 atoms, 25 k-points, bands at 6 k-points): 51 s on 32 vCPUs (AMD EPYC).", "r²SCAN+rVV10 single point with independent-particle optics (60 atoms, 30 k-points, 306 bands, k·p interpolation between the k-points): 40 s on 16 vCPUs (AMD EPYC).", "r²SCAN+rVV10 single point with independent-particle optics (60 atoms, 30 k-points, 1 k-point for the optics, 81 empty bands): 47 s on 16 vCPUs (AMD EPYC).", "Together these used 50 vCPU-minutes."]}}